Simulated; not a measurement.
{"formula": "La2Pt2Ag3", "space_group": "C2/m", "property": "relaxed structure and formation energy", "method": {"name": "r²SCAN", "program": "our DFT code", "known_error": "On alloys and other crystals with few anions or none in our tests, it missed measured formation enthalpies by 0.05 eV per atom and volumes by 1.5% on average. Its competing phases and elements may have used any of our builds. Put on one zero, their energies agreed within 0.13 meV per atom in nine of ten, but about one magnetic run in fifty ended in another state."}, "notes": ["A learned potential took the relaxation's first steps, and DFT finished it. No distortion of lower symmetry was looked for, except any that an order of spins or orbitals brings, so the crystal may be unstable against one.", "The values with spin–orbit coupling rest on a further run, with no atom moved. All the others leave it out. In our tests on six compounds, our DFT code and VASP differed by 0.01 eV per atom on average in the coupling's effect on the formation energy.", "The hull is built from a list of measured and predicted phases of these elements, in the same method. Most of those were relaxed by a learned potential and then loosely by DFT, which in a few left the potential's cell as it was.", "In our tests the cohesive energies of 22 transition metals missed by 0.4 eV per atom on average, and a compound carries its elements' errors in proportion.", "The states at the Fermi level are averaged over about 0.1 eV.", "A label such as Ag1 counts that element's sites, in the structure's order.", "The formation energy is relative to double hcp La, fcc Pt and fcc Ag.", "Our list of phases has no other structure of this formula, so none was compared."], "values": {"formation_energy_eV_per_atom": -0.672, "energy_above_hull_meV_per_atom": 58, "cohesive_energy_eV_per_atom": 4.65, "band_gap_eV": 0.0, "states_at_fermi_level_per_eV_per_atom": 0.44, "unenhanced_sommerfeld_coefficient_mJ_per_K2_per_mol_of_atoms": 1.03, "density_g_per_cm3": 10.6, "volume_Å3_per_atom": 22.18, "magnetic_order": "none", "formation_energy_with_spin_orbit_eV_per_atom": -0.653, "band_gap_with_spin_orbit_eV": 0.0, "states_at_fermi_level_with_spin_orbit_per_eV_per_atom": 0.45, "dimensions_of_bonding": 3, "is_polar": false, "nearest_neighbours_Å": {"Pt–Pt": 2.76, "Ag–Ag": 2.81, "Pt–Ag": 2.83, "La–Pt": 2.89}, "neighbours": {"La": "5 Pt (1 at 2.89, 2 at 3.06 and 2 at 3.15 Å), 6 Ag at 3.33 to 3.44 Å and 3 La (1 at 3.61 and 2 at 3.96 Å)", "Pt": "1 Pt at 2.76 Å, 3 Ag at 2.83 Å and 5 La (1 at 2.89, 2 at 3.06 and 2 at 3.15 Å)", "Ag1": "2 Pt at 2.83 Å, 6 Ag (4 at 3.05 and 2 at 3.14 Å) and 4 La at 3.33 Å [distorted cuboctahedron]", "Ag2": "5 Ag (2 at 2.81, 2 at 3.05 and 1 at 3.14 Å), 2 Pt at 2.83 Å and 4 La (1 at 3.37, 1 at 3.40 and 2 at 3.44 Å)"}, "lowest_mixture_of_other_formulas": [{"formula": "LaPtAg", "space_group": "Pnma", "share_of_atoms": 0.857, "formation_energy_eV_per_atom": -0.851, "structure_is_by_analogy": true}, {"formula": "Ag", "share_of_atoms": 0.143}], "energy_above_that_mixture_meV_per_atom": 58}, "structure": {"cell": {"a": 10.192, "b": 4.233, "c": 7.262, "beta": 97.54}, "sites": [["La", "4i", 0.3814, 0, 0.664], ["Pt", "4i", 0.0963, 0, 0.6521], ["Ag", "2a", 0, 0, 0], ["Ag", "4i", 0.309, 0, 0.1084]], "relaxed_in": "r²SCAN", "before_relaxation": {"source": "a calculated one from the Alexandria database", "space_group": "C2/m", "cell": {"a": 10.243, "b": 4.285, "c": 7.257, "beta": 97.17}, "sites": [["La", "4i", 0.3814, 0, 0.6637], ["Pt", "4i", 0.0964, 0, 0.6502], ["Ag", "2a", 0, 0, 0], ["Ag", "4i", 0.3075, 0, 0.1121]]}}, "notes_on_the_results": {"notes": ["No lower state came from starting with parallel or opposed spins."]}, "run_times": {"relaxation_and_ground_state": ["The learned potential PET-MAD, first guess at the structure, which DFT may not use (7 atoms): 12 s on 4 vCPUs (AMD EPYC).", "Our DFT code, r²SCAN single point, 10 runs (7 atoms): from 12 s (240 k-points, light settings) to 31 s (225 k-points, spin-polarised, light settings) on 4 vCPUs (AMD EPYC), summing to 2.8 min.", "Our DFT code, r²SCAN single point, 5 runs: from 6 s (7 atoms, 576 k-points) to 18 s (14 atoms, 120 k-points, spin-polarised, light settings) on 16 vCPUs (AMD EPYC), summing to 60 s.", "Our DFT code, r²SCAN relaxation (7 atoms, 240 k-points, 6 steps): 14 s on 16 vCPUs (AMD EPYC).", "Our DFT code, r²SCAN single point with band energies (7 atoms, 300 k-points, bands at 424 k-points): 11 s on 16 vCPUs (AMD EPYC).", "Our DFT code, r²SCAN single point with density of states (7 atoms, 162 k-points, 1,296-point k-mesh for the density of states): 12 s on 16 vCPUs (AMD EPYC).", "Our DFT code, r²SCAN+SOC single point with density of states (7 atoms, 162 k-points, 1,296-point k-mesh for the density of states): 39 s on 16 vCPUs (AMD EPYC).", "Together these used 48 vCPU-minutes."]}}